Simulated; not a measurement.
{"formula": "C5H4Br13Cu5N", "space_group": "P-1", "property": "electric field gradients and quadrupole couplings", "method": {"name": "r²SCAN+rVV10", "program": "dft", "known_error": "In our tests on 74 crystals, none a known magnet or with a U, 83 quadrupole couplings lay typically 10% from the measured ones, but small ones can be far off, and in four salts with nearly degenerate d orbitals Fe's Mössbauer splittings were mostly 1.6 to 3 times too large."}, "notes": ["The gradients are for atoms at rest. Vzz is the tensor's principal value of largest size. A coupling is the size of eQVzz/h, for the isotope's tabulated quadrupole moment Q (Stone, IAEA, INDC(NDS)-0833, 2021). A site's number counts its element's sites in the structure's order.", "The gradients are those of the magnetic state, whose order, uneven filling of the orbitals or slight distortion can give a site a gradient or an asymmetry that the structure's symmetry forbids. Where it makes a site's atoms differ, the largest is given. An NQR line leaves out the hyperfine field of that order, which would split it.", "Our tests had no ²H, and no ¹⁴N in a molecule. Where water or a CH₃, NH₃ or NH₄ group turns, a measured coupling is an average, and can be far smaller.", "The remaining notes are on the crystal's structure and ground state.", "r²SCAN binds monovalent Cu in halides too weakly against divalent Cu and the metal, by 0.3 to 0.5 eV for each Cu atom in our tests against measurement. So it makes the real CuCl, CuBr and CuI unstable, and halides with less Cu too stable.", "Without a U, the gap in r²SCAN+rVV10 of a compound with moments on an open d shell can be several times too narrow.", "r²SCAN+rVV10 can choose the wrong magnetic order, or give one to a crystal that really has none."], "caution": "Some of these results are doubtful; see the notes after them.", "structure": {"cell": {"a": 9.689, "b": 9.861, "c": 12.816, "alpha": 102.86, "beta": 96.84, "gamma": 98.96}, "sites": [["N", "2i", 0.1992, 0.4, 0.1398], ["H", "2i", 0.0604, 0.3603, 0.2455], ["H", "2i", 0.1187, 0.3708, 0.0742], ["H", "2i", 0.3389, 0.4409, 0.0361], ["H", "2i", 0.5037, 0.5108, 0.376], ["Cu", "2i", 0.0375, 0.8382, 0.2555], ["Cu", "2i", 0.1404, 0.88, 0.536], ["Cu", "2i", 0.2278, 0.9252, 0.8164], ["Cu", "2i", 0.3106, 0.9597, 0.0905], ["Cu", "2i", 0.4498, 0.9833, 0.3626], ["C", "2i", 0.1695, 0.396, 0.2386], ["C", "2i", 0.2797, 0.4362, 0.325], ["C", "2i", 0.3294, 0.4416, 0.1194], ["C", "2i", 0.4169, 0.4801, 0.3088], ["C", "2i", 0.441, 0.4826, 0.2045], ["Br", "2i", 0.025, 0.6904, 0.3846], ["Br", "2i", 0.046, 0.0049, 0.1448], ["Br", "2i", 0.0595, 0.3686, 0.8872], ["Br", "2i", 0.1473, 0.0341, 0.4141], ["Br", "2i", 0.1496, 0.7278, 0.659], ["Br", "2i", 0.2125, 0.7671, 0.9351], ["Br", "2i", 0.2421, 0.4277, 0.4634], ["Br", "2i", 0.256, 0.0751, 0.689], ["Br", "2i", 0.3303, 0.7962, 0.2084], ["Br", "2i", 0.3526, 0.1123, 0.9687], ["Br", "2i", 0.3754, 0.4594, 0.8214], ["Br", "2i", 0.443, 0.8246, 0.4821], ["Br", "2i", 0.4546, 0.1387, 0.2416]], "relaxed_in": "r²SCAN+rVV10", "starting_structure": "a measured one from the Crystallography Open Database"}, "values": {"sites": {"N": {"Vzz_1e21_V_per_m2": 1.8, "asymmetry": 0.36, "isotope": "14N", "quadrupole_coupling_size_MHz": 0.888, "highest_NQR_line_MHz": 0.745}, "H1": {"Vzz_1e21_V_per_m2": 2.74, "asymmetry": 0.09, "isotope": "2H", "quadrupole_coupling_size_MHz": 0.19, "highest_NQR_line_MHz": 0.147}, "H2": {"Vzz_1e21_V_per_m2": 2.82, "asymmetry": 0.14, "isotope": "2H", "quadrupole_coupling_size_MHz": 0.195, "highest_NQR_line_MHz": 0.153}, "H3": {"Vzz_1e21_V_per_m2": 2.76, "asymmetry": 0.09, "isotope": "2H", "quadrupole_coupling_size_MHz": 0.191, "highest_NQR_line_MHz": 0.147}, "H4": {"Vzz_1e21_V_per_m2": 2.78, "asymmetry": 0.06, "isotope": "2H", "quadrupole_coupling_size_MHz": 0.192, "highest_NQR_line_MHz": 0.147}, "Cu1": {"Vzz_1e21_V_per_m2": -9.58, "asymmetry": 0.06, "Vzz_axis": "at 88° to its shortest bond (to Br)", "isotope": "63Cu", "quadrupole_coupling_size_MHz": 51.0, "highest_NQR_line_MHz": 25.5}, "Cu2": {"Vzz_1e21_V_per_m2": -9.0, "asymmetry": 0.02, "Vzz_axis": "at 90° to its shortest bond (to Br)", "isotope": "63Cu", "quadrupole_coupling_size_MHz": 47.9, "highest_NQR_line_MHz": 23.9}, "Cu3": {"Vzz_1e21_V_per_m2": -10.8, "asymmetry": 0.11, "Vzz_axis": "at 84° to its shortest bond (to Br)", "isotope": "63Cu", "quadrupole_coupling_size_MHz": 57.4, "highest_NQR_line_MHz": 28.7}, "Cu4": {"Vzz_1e21_V_per_m2": -12.0, "asymmetry": 0.11, "Vzz_axis": "at 84° to its shortest bond (to Br)", "isotope": "63Cu", "quadrupole_coupling_size_MHz": 64.0, "highest_NQR_line_MHz": 32.0}, "Cu5": {"Vzz_1e21_V_per_m2": -9.78, "asymmetry": 0.02, "Vzz_axis": "at 88° to its shortest bond (to Br)", "isotope": "63Cu", "quadrupole_coupling_size_MHz": 52.0, "highest_NQR_line_MHz": 26.0}, "C1": {"Vzz_1e21_V_per_m2": -3.19, "asymmetry": 0.59}, "C2": {"Vzz_1e21_V_per_m2": -2.86, "asymmetry": 0.24}, "C3": {"Vzz_1e21_V_per_m2": -3.06, "asymmetry": 0.6}, "C4": {"Vzz_1e21_V_per_m2": 3.43, "asymmetry": 0.24}, "C5": {"Vzz_1e21_V_per_m2": -2.7, "asymmetry": 0.07}, "Br1": {"Vzz_1e21_V_per_m2": -27.4, "asymmetry": 0.34, "isotope": "79Br", "quadrupole_coupling_size_MHz": 205, "highest_NQR_line_MHz": 104}, "Br2": {"Vzz_1e21_V_per_m2": -25.2, "asymmetry": 0.94, "isotope": "79Br", "quadrupole_coupling_size_MHz": 188, "highest_NQR_line_MHz": 107}, "Br3": {"Vzz_1e21_V_per_m2": 29.3, "asymmetry": 0.04, "isotope": "79Br", "quadrupole_coupling_size_MHz": 219, "highest_NQR_line_MHz": 109}, "Br4": {"Vzz_1e21_V_per_m2": -19.1, "asymmetry": 0.45, "isotope": "79Br", "quadrupole_coupling_size_MHz": 143, "highest_NQR_line_MHz": 73.8}, "Br5": {"Vzz_1e21_V_per_m2": -27.7, "asymmetry": 0.49, "isotope": "79Br", "quadrupole_coupling_size_MHz": 207, "highest_NQR_line_MHz": 108}, "Br6": {"Vzz_1e21_V_per_m2": -30.6, "asymmetry": 0.17, "isotope": "79Br", "quadrupole_coupling_size_MHz": 229, "highest_NQR_line_MHz": 115}, "Br7": {"Vzz_1e21_V_per_m2": 81.2, "asymmetry": 0.1, "isotope": "79Br", "quadrupole_coupling_size_MHz": 606, "highest_NQR_line_MHz": 304}, "Br8": {"Vzz_1e21_V_per_m2": -19.5, "asymmetry": 0.65, "isotope": "79Br", "quadrupole_coupling_size_MHz": 146, "highest_NQR_line_MHz": 77.9}, "Br9": {"Vzz_1e21_V_per_m2": -23.6, "asymmetry": 0.59, "isotope": "79Br", "quadrupole_coupling_size_MHz": 177, "highest_NQR_line_MHz": 93.3}, "Br10": {"Vzz_1e21_V_per_m2": -28.6, "asymmetry": 0.17, "isotope": "79Br", "quadrupole_coupling_size_MHz": 214, "highest_NQR_line_MHz": 107}, "Br11": {"Vzz_1e21_V_per_m2": 81.8, "asymmetry": 0.06, "isotope": "79Br", "quadrupole_coupling_size_MHz": 611, "highest_NQR_line_MHz": 306}, "Br12": {"Vzz_1e21_V_per_m2": -25.1, "asymmetry": 0.25, "isotope": "79Br", "quadrupole_coupling_size_MHz": 187, "highest_NQR_line_MHz": 94.7}, "Br13": {"Vzz_1e21_V_per_m2": -26.8, "asymmetry": 0.54, "isotope": "79Br", "quadrupole_coupling_size_MHz": 200, "highest_NQR_line_MHz": 105}}}, "ground_state": {"method": "r²SCAN+rVV10", "program": "dft", "energy_above_hull_meV_per_atom": 113, "magnetic_order": "ferrimagnetic", "kind_of_order_is_decided_in_this_method": false}, "notes_on_the_results": {"notes": ["By Löwdin's projections, Cu3's d orbitals hold 9.52 electrons, and dxy + dx²−y² − (dxz + dyz)/2 − dz² is −0.43, with z along the axis of Vzz; Cu4's d orbitals hold 9.51 electrons, and dxy + dx²−y² − (dxz + dyz)/2 − dz² is −0.44, with z along the axis of Vzz; Cu5's d orbitals hold 9.52 electrons, and dxy + dx²−y² − (dxz + dyz)/2 − dz² is −0.43, with z along the axis of Vzz. These counts move charge from anions to cations, so they compare only between sites with like neighbours, and to about 0.03 electron. A positive imbalance makes Vzz more positive, but uneven p orbitals, which aren't counted, often outweigh it.", "Where the asymmetry is near 1, Vzz's sign and axis say little.", "The remaining notes are on the crystal's structure and ground state.", "The magnetic order is undecided, since the lowest states are too close to rank with confidence.", "The gap depends on the order: in r²SCAN+rVV10 and on the same k-points, another state, with opposed spins and no net moment, has a gap that is 0.10 eV wider."]}, "run_times": {"this_property": ["r²SCAN+rVV10 single point with electric field gradients (56 atoms, 40 k-points, spin-polarised): 3.5 min on 16 vCPUs (AMD EPYC).", "r²SCAN+rVV10 single point (56 atoms, 40 k-points, spin-polarised): 4.2 min on 16 vCPUs (AMD EPYC).", "Together these used 2.0 vCPU-hours."]}}